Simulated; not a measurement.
{"formula": "Nd2Cu2Cd", "space_group": "Cmmm", "property": "plasma frequency and Fermi velocity", "method": {"name": "r²SCAN", "program": "Our DFT code and BoltzTraP2 26.3.1", "known_error": "In our tests on 28 metals, its plasma frequencies missed the measured ones by 13% in the median and were mostly too high, most of all in the magnets Fe and FeSn, at 1.7 and 2.6 times the measured."}, "notes": ["BoltzTraP2 interpolated the bands from 791 irreducible k-points. The sums over the Fermi surface are at 300 K, without spin–orbit coupling. The plasma frequency is Drude's, unscreened. All electrons are taken to have one mean free path λ, which isn't calculated. Correlations that make electrons heavier are left out.", "The remaining notes are on the crystal's structure and ground state.", "Nd is calculated as trivalent, with its 4f electrons held in the core, so their moment and levels are left out. Its PAW file is pslibrary's, regenerated with an added f projector that was set by agreement with VASP."], "values": {"plasma_frequency_eV": 3.86, "rms_fermi_velocity_1e5_m_per_s": 4.14, "resistivity_times_mean_free_path_1e-16_ohm_m2": 14.9, "lowest_plasma_frequency_eV": 3.2, "highest_plasma_frequency_eV": 4.36, "resistivity_times_mean_free_path_along_best_axis_1e-16_ohm_m2": 12.3, "resistivity_times_mean_free_path_along_worst_axis_1e-16_ohm_m2": 18.0}, "structure": {"cell": {"a": 4.236, "b": 14.485, "c": 3.739}, "sites": [["Nd", "4i", 0, 0.1326, 0], ["Cu", "4j", 0, 0.2969, 0.5], ["Cd", "2c", 0.5, 0, 0.5]], "relaxed_in": "r²SCAN", "starting_structure": "a calculated one from the Materials Project"}, "ground_state": {"method": "r²SCAN", "program": "our DFT code", "energy_above_hull_meV_per_atom": 0, "magnetic_order_without_4f_moments": "none"}, "notes_on_the_results": {"notes": ["The plasma frequency is 4.36 eV along a, 3.94 along c and 3.20 along b, with a root mean square of 3.86.", "The resistivity times λ is 12.3 × 10⁻¹⁶ Ω m² along a, 15.3 along c and 18.0 along b, with a harmonic mean of 14.9."]}, "run_times": {"this_property": ["Our DFT code, r²SCAN single point with band energies, 4 runs (5 atoms, 384 k-points): from 19 s (bands at 132 k-points) to 28 s (bands at 320 k-points) on 4 vCPUs (AMD EPYC), summing to 91 s.", "Our DFT code, r²SCAN single point with band energies (5 atoms, 384 k-points, bands at 791 k-points): 10 s on 16 vCPUs (AMD EPYC).", "BoltzTraP2, band interpolation and Boltzmann transport, 3 runs (5 atoms, 5 bands): from 5 s (132 irreducible k-points) to 5 s (791 irreducible k-points) on 4 vCPUs (AMD EPYC), summing to 15 s.", "Together these used 9.7 vCPU-minutes."]}}